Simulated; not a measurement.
{"formula": "La2Cu2Al", "space_group": "Immm", "property": "electric field gradients and quadrupole couplings", "method": {"name": "r²SCAN", "program": "dft", "known_error": "In our tests on 74 crystals, 83 quadrupole couplings of various elements lay typically 10% from the measured ones, and within 25% four times in five, though small ones can be far off."}, "notes": ["The gradients are for atoms at rest. Vzz is the tensor's principal value of largest size. A coupling is the size of eQVzz/h, for the isotope's tabulated quadrupole moment Q (Stone, IAEA, INDC(NDS)-0833, 2021)."], "caution": "Some of these results are doubtful; see the notes after them.", "structure": {"cell": {"a": 4.33, "b": 5.631, "c": 9.217}, "sites": [["La", "4i", 0, 0, 0.3033], ["Cu", "4g", 0, 0.2539, 0], ["Al", "2b", 0, 0.5, 0.5]], "relaxed_in": "r²SCAN", "starting_structure": "a calculated one from the Alexandria database"}, "values": {"sites": {"La": {"Vzz_1e21_V_per_m2": 6.85, "asymmetry": 0.11, "isotope": "139La", "quadrupole_coupling_size_MHz": 34.1, "highest_NQR_line_MHz": 7.3}, "Cu": {"Vzz_1e21_V_per_m2": 4.67, "asymmetry": 0.08, "Vzz_axis": "along c", "isotope": "63Cu", "quadrupole_coupling_size_MHz": 24.9, "highest_NQR_line_MHz": 12.4}, "Al": {"Vzz_1e21_V_per_m2": 0.18, "asymmetry": 0.98, "isotope": "27Al", "quadrupole_coupling_size_MHz": 0.655, "highest_NQR_line_MHz": 0.174}}}, "ground_state": {"method": "r²SCAN", "program": "dft", "energy_above_hull_meV_per_atom": 9, "magnetic_order": "none"}, "notes_on_the_results": {"notes": ["By Löwdin's projections, Cu's d orbitals hold 9.70 electrons, and dxy + dx²−y² − (dxz + dyz)/2 − dz² is +0.01, with z along the axis of Vzz. These counts move charge from anions to cations, so they compare only between sites with like neighbours, and to about 0.03 electron. A positive imbalance makes Vzz more positive, but uneven p orbitals, which aren't counted, often outweigh it.", "At La and Al, a coarser mesh of k-points may change the gradient by up to a quarter, or by 0.04 × 10²¹ V/m² where it is small.", "Where the asymmetry is near 1, Vzz's sign and axis say little.", "The remaining notes are on the crystal's structure and ground state.", "Learned potentials relaxed some other structures of this formula and put them higher, and DFT didn't calculate them, so one may still be lower."]}, "run_times": {"this_property": ["r²SCAN single point with electric field gradients (5 atoms, 3,645 k-points): 18 s on 16 vCPUs (AMD EPYC).", "r²SCAN single point with electric field gradients (5 atoms, 1,944 k-points): 29 s on 4 vCPUs (AMD EPYC).", "r²SCAN single point (5 atoms, 864 k-points): 23 s on 4 vCPUs (AMD EPYC).", "Together these used 8.3 vCPU-minutes."]}}